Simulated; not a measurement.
{"formula": "CsRbLi4As2", "space_group": "Pmm2", "property": "spin–orbit splittings at the band edges", "method": {"name": "r²SCAN with spin–orbit coupling", "program": "dft", "known_error": "In our tests on 11 semiconductors with no atom heavier than tellurium, r²SCAN's split-off energies were typically 5% under the measured ones (in Carrier and Wei, arXiv:cond-mat/0403409), while its gaps are usually too narrow, and its spin splittings have had only one test against measurement (Sakano et al., arXiv:1205.3005)."}, "notes": ["The bands, and so the gap, were made self-consistent with spin–orbit coupling, with no atom moved."], "caution": "The crystal's structure or ground state is in some doubt; see the notes after the results.", "structure": {"cell": {"a": 4.464, "b": 6.956, "c": 6.593}, "sites": [["Cs", "1a", 0, 0, 0], ["Rb", "1d", 0.5, 0.5, 0.1903], ["Li", "2g", 0, 0.1879, 0.5124], ["Li", "2h", 0.5, 0.3129, 0.6763], ["As", "1b", 0, 0.5, 0.7305], ["As", "1c", 0.5, 0, 0.462]], "relaxed_in": "r²SCAN+rVV10", "starting_structure": "a calculated one from the Open Quantum Materials Database"}, "values": {"r²SCAN_gap_without_the_coupling_eV": 1.1, "r²SCAN_gap_with_the_coupling_eV": 1.09, "valence_top_at": "Γ", "conduction_bottom_at": "Γ", "valence_spin_splitting_meV": 0, "valence_spin_splitting_coefficient_α_eV_Å": "under 0.05", "conduction_spin_splitting_meV": 0, "conduction_spin_splitting_coefficient_α_eV_Å": "under 0.05"}, "ground_state": {"method": "r²SCAN+rVV10", "program": "dft", "energy_above_hull_meV_per_atom": 4, "magnetic_order": "none"}, "notes_on_the_results": {"notes": ["Without the coupling, neither edge is a threefold level that lies clear of the other bands, so no split-off energy is given.", "Spins at the valence edge: the band's two branches lie within 1 meV of each other. Near Γ they have no splitting that is linear in k, or one with a coefficient under 0.05 eV Å. The fit gives about 0.008, which is too small to be resolved here.", "Spins at the conduction edge: the band's two branches lie within 1 meV of each other. Near Γ they have no splitting that is linear in k, or one with a coefficient under 0.05 eV Å. The fit gives about 0.042, which is too small to be resolved here.", "The remaining notes are on the crystal's structure and ground state.", "At its size, the gap in r²SCAN+rVV10 is typically 20 to 40% too narrow, by our tests, and can be under half the real one."]}, "run_times": {"this_property": ["r²SCAN single point, 2 runs (8 atoms): 10 s (48 k-points) and 17 s (180 k-points) on 4 vCPUs (Intel Xeon).", "r²SCAN single point with band energies, 2 runs (8 atoms, 48 k-points): 9 s (bands at 4 k-points) and 29 s (bands at 78 k-points) on 4 vCPUs (Intel Xeon).", "r²SCAN+SOC single point with band energies (8 atoms, 48 k-points, with a search for the band edges over many further k-points): 35 s on 16 vCPUs (Intel Xeon).", "Together these used 14 vCPU-minutes."]}}